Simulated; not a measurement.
{"formula": "Na2Cd(SO4)2·2H2O", "space_group": "P2_1/c", "property": "phonon spectrum", "method": {"name": "harmonic phonons by finite displacements in r²SCAN", "program": "The DFT code for the forces and phonopy 4.13 for the interpolation, with our own scripts for the force constants and sums", "known_error": "In our tests of r²SCAN on insulators without moments, the highest optical frequency at Γ, without any longitudinal shift, was typically 1.3% from the measured one (91 crystals) and the entropy at 298 K 1.2% (62), with nine in ten within about 6 and 4%, but one soft polar mode was 30% too low."}, "notes": ["The force constants are from frozen waves at 8 distinct wavevectors, on a superlattice that is at least 11 Å across.", "The LO–TO splitting is from Born charges and ε∞ found by perturbation theory with r²SCAN.", "The sums over the modes are given whether or not the crystal survives to each temperature, and leave out anharmonicity and thermal expansion.", "An instability between the calculated wavevectors could be missed, as could a weak one to a uniform strain.", "The Debye temperature is that of a Debye spectrum with the same mean frequency, and can lie far from the usual one, which rests on the sound waves.", "Wavevectors q are in the reciprocal axes of the conventional cell.", "The remaining notes are on the crystal's structure and ground state.", "The gap in r²SCAN is typically 20 to 30% too narrow, by our tests."], "caution": "Some of these results are doubtful; see the notes after them.", "structure": {"cell": {"a": 5.863, "b": 12.977, "c": 5.577, "beta": 106.54}, "sites": [["Na", "4e", 0.4155, 0.1163, 0.7312], ["Cd", "2a", 0, 0, 0], ["H", "4e", 0.0951, 0.2118, 0.9887], ["H", "4e", 0.3238, 0.163, 0.1727], ["S", "4e", 0.2392, 0.6178, 0.0826], ["O", "4e", 0.0036, 0.6659, 0.0244], ["O", "4e", 0.1973, 0.1502, 0.0159], ["O", "4e", 0.2477, 0.5408, 0.8855], ["O", "4e", 0.2922, 0.5615, 0.3265], ["O", "4e", 0.4296, 0.6942, 0.0948]], "relaxed_in": "r²SCAN", "starting_structure": "a measured one from the Crystallography Open Database"}, "values": {"has_imaginary_modes": false, "highest_frequency_cm-1": 3399, "optical_frequencies_at_gamma_cm-1": [35, 39, 46, 61, 65, 76, 76, 82, 83, 96, 97, 101, 104, 104, 108, 109, 118, 120, 126, 126, 138, 142, 145, 146, 150, 153, 156, 177, 179, 183, 187, 190, 198, 198, 208, 218, 224, 227, 230, 262, 263, 269, 270, 274, 277, 278, 279, 364, 366, 388, 395, 436, 443, 445, 453, 458, 462, 465, 469, 586, 587, 587, 591, 599, 604, 607, 610, 619, 621, 624, 626, 677, 677, 703, 703, 788, 790, 811, 811, 850, 853, 879, 884, 975, 978, 978, 979, 1034, 1036, 1042, 1043, 1080, 1117, 1123, 1135, 1153, 1168, 1170, 1178, 1680, 1680, 1689, 1696, 3296, 3297, 3301, 3301, 3343, 3343, 3356, 3399], "frequencies_at_zone_boundary_cm-1": {"q = (0, 1/2, 0)": [25, 25, 28, 28, 49, 49, 53, 53, 73, 73, 85, 85, 98, 98, 100, 100, 108, 108, 111, 111, 122, 122, 136, 136, 147, 147, 149, 149, 167, 167, 181, 181, 187, 187, 193, 193, 208, 208, 222, 222, 232, 232, 262, 262, 271, 271, 276, 276, 280, 280, 364, 364, 393, 393, 438, 438, 450, 450, 460, 460, 467, 467, 586, 586, 590, 590, 604, 604, 609, 609, 621, 621, 626, 626, 677, 677, 703, 703, 789, 789, 814, 814, 852, 852, 884, 884, 977, 977, 979, 979, 1035, 1035, 1043, 1043, 1118, 1118, 1130, 1130, 1168, 1168, 1181, 1181, 1680, 1680, 1696, 1696, 3296, 3296, 3301, 3301, 3343, 3343, 3399, 3399], "q = (1/2, 0, 0)": [42, 46, 49, 60, 61, 72, 74, 76, 79, 84, 86, 87, 102, 104, 105, 108, 114, 117, 119, 123, 124, 126, 132, 133, 145, 147, 148, 148, 156, 161, 161, 169, 171, 174, 178, 192, 204, 208, 210, 218, 226, 237, 253, 262, 272, 273, 278, 282, 284, 285, 352, 377, 379, 396, 439, 441, 444, 445, 456, 457, 469, 471, 592, 594, 598, 603, 604, 604, 606, 611, 629, 632, 632, 633, 669, 672, 699, 703, 801, 809, 815, 822, 851, 851, 875, 876, 977, 978, 979, 979, 1022, 1024, 1052, 1054, 1094, 1108, 1111, 1112, 1150, 1164, 1218, 1232, 1680, 1681, 1688, 1688, 3297, 3301, 3307, 3327, 3353, 3365, 3368, 3375], "q = (1/2, 1/2, 0)": [44, 44, 56, 56, 68, 68, 72, 72, 81, 81, 89, 89, 101, 101, 110, 110, 114, 114, 121, 121, 124, 124, 134, 134, 142, 142, 149, 149, 156, 156, 167, 167, 178, 178, 181, 181, 202, 202, 218, 218, 230, 230, 258, 258, 273, 273, 281, 281, 283, 283, 362, 362, 391, 391, 440, 440, 445, 445, 457, 457, 470, 470, 593, 593, 600, 600, 605, 605, 609, 609, 630, 630, 633, 633, 670, 670, 701, 701, 805, 805, 819, 819, 850, 850, 875, 875, 977, 977, 979, 979, 1023, 1023, 1053, 1053, 1098, 1098, 1114, 1114, 1156, 1156, 1226, 1226, 1680, 1680, 1688, 1688, 3298, 3298, 3316, 3316, 3360, 3360, 3373, 3373], "q = (1/2, 1/2, 1/2)": [57, 57, 67, 67, 70, 70, 75, 75, 90, 90, 91, 91, 96, 96, 108, 108, 110, 110, 117, 117, 125, 125, 131, 131, 137, 137, 151, 151, 162, 162, 180, 180, 194, 194, 196, 196, 210, 210, 213, 213, 224, 224, 259, 259, 269, 269, 279, 279, 280, 280, 374, 374, 388, 388, 441, 441, 441, 441, 466, 466, 477, 477, 589, 589, 593, 593, 598, 598, 607, 607, 619, 619, 625, 625, 690, 690, 691, 691, 807, 807, 816, 816, 858, 858, 860, 860, 973, 973, 976, 976, 1064, 1064, 1080, 1080, 1099, 1099, 1101, 1101, 1173, 1173, 1186, 1186, 1685, 1685, 1686, 1686, 3299, 3299, 3303, 3303, 3355, 3355, 3356, 3356], "q = (0, 0, 1/2)": [57, 57, 67, 67, 81, 81, 86, 86, 92, 92, 98, 98, 103, 103, 107, 107, 122, 122, 123, 123, 134, 134, 139, 139, 148, 148, 152, 152, 155, 155, 173, 173, 182, 182, 189, 189, 209, 209, 214, 214, 222, 222, 254, 254, 268, 268, 281, 281, 284, 284, 358, 358, 389, 389, 438, 438, 447, 447, 462, 462, 466, 466, 592, 592, 604, 604, 607, 607, 611, 611, 623, 623, 630, 630, 689, 689, 690, 690, 802, 802, 805, 805, 858, 858, 862, 862, 974, 974, 975, 975, 1055, 1055, 1091, 1091, 1096, 1096, 1128, 1128, 1162, 1162, 1167, 1167, 1685, 1685, 1686, 1686, 3306, 3306, 3312, 3312, 3350, 3350, 3358, 3358], "q = (1/2, 0, 1/2)": [57, 57, 63, 63, 72, 72, 77, 77, 87, 87, 92, 92, 98, 98, 107, 107, 114, 114, 118, 118, 122, 122, 132, 132, 134, 134, 150, 150, 165, 165, 178, 178, 191, 191, 202, 202, 210, 210, 213, 213, 222, 222, 259, 259, 269, 269, 278, 278, 281, 281, 374, 374, 388, 388, 440, 440, 442, 442, 466, 466, 477, 477, 589, 589, 593, 593, 598, 598, 607, 607, 619, 619, 625, 625, 690, 690, 691, 691, 807, 807, 816, 816, 858, 858, 861, 861, 973, 973, 976, 976, 1063, 1063, 1082, 1082, 1096, 1096, 1104, 1104, 1173, 1173, 1185, 1185, 1685, 1685, 1686, 1686, 3299, 3299, 3303, 3303, 3353, 3353, 3358, 3358], "q = (0, 1/2, 1/2)": [62, 62, 70, 70, 74, 74, 86, 86, 88, 88, 99, 99, 102, 102, 107, 107, 121, 121, 126, 126, 134, 134, 144, 144, 146, 146, 152, 152, 154, 154, 173, 173, 183, 183, 186, 186, 210, 210, 214, 214, 221, 221, 260, 260, 262, 262, 281, 281, 285, 285, 356, 356, 389, 389, 439, 439, 446, 446, 462, 462, 466, 466, 592, 592, 603, 603, 610, 610, 610, 610, 623, 623, 630, 630, 689, 689, 689, 689, 803, 803, 804, 804, 860, 860, 860, 860, 974, 974, 975, 975, 1056, 1056, 1086, 1086, 1099, 1099, 1128, 1128, 1160, 1160, 1169, 1169, 1686, 1686, 1686, 1686, 3308, 3308, 3309, 3309, 3353, 3353, 3356, 3356]}, "dispersion_cm-1": {"(ζ, 0, 0)": {"ζ = 0": [0, 0, 0, 35, 39, 49, 61, 65, 76, 76, 82, 83, 96, 97, 101, 104, 104, "…", 3329, 3343, 3356, 3373, 3399], "ζ = 1/4*": [34, 37, 42, 52, 55, 64, 65, 66, 68, 77, 78, 95, 96, 102, 102, "…", 3328, 3352, 3355, 3372, 3387], "ζ = 1/2": [42, 46, 49, 60, 61, 72, 74, 76, 79, 84, 86, 87, 102, 104, 105, "…", 3327, 3353, 3365, 3368, 3375]}, "(0, ζ, 0)": {"ζ = 0": [0, 0, 0, 37, 40, 46, 62, 65, 76, 76, 82, 83, 96, 97, 101, 104, 108, "…", 3301, 3343, 3343, 3399, 3399], "ζ = 1/4*": [13, 15, 27, 34, 36, 47, 56, 68, 70, 78, 80, 85, 97, 98, 102, "…", 3301, 3343, 3343, 3399, 3399], "ζ = 1/2": [25, 25, 28, 28, 49, 49, 53, 53, 73, 73, 85, 85, 98, 98, 100, 100, 108, 108, 111, 111, 123, 123, 136, 136, 147, 147, 149, 149, 167, 167, "…", 1696, 1696, 3296, 3296, 3301, 3301, 3343, 3343, 3399, 3399]}, "(0, 0, ζ)": {"ζ = 0": [0, 0, 0, 35, 39, 47, 61, 65, 76, 76, 82, 83, 96, 97, 101, 104, 104, "…", 3325, 3343, 3344, 3356, 3399], "ζ = 1/4*": [27, 47, 50, 60, 64, 67, 70, 76, 77, 90, 92, 94, 100, 101, 109, "…", 3321, 3346, 3347, 3354, 3380], "ζ = 1/2": [57, 57, 67, 67, 81, 81, 86, 86, 92, 92, 98, 98, 103, 103, 107, 107, 122, 122, 123, 123, 134, 134, 139, 139, 148, 148, 152, 152, 155, 155, "…", 1686, 1686, 3306, 3306, 3312, 3312, 3350, 3350, 3358, 3358]}}, "density_of_states": {"bin_width_cm-1": 200, "percent_of_modes": [32, 16, 10, 11, 10, 10, 1, 0, 4, 0, 0, 0, 0, 0, 0, 0, 7]}, "mean_frequency_cm-1": 704, "mean_frequency_by_element_cm-1": {"Na": 150, "Cd": 118, "H": 1697, "S": 676, "O": 482}, "debye_temperature_of_the_mean_frequency_K": 1351, "widest_gap_cm-1": 1599, "branch_groups": [{"branches": 50, "range_cm-1": [0, 299], "kinetic_energy_percent": {"O": 55, "Na": 24, "Cd": 11}}, {"branches": 4, "range_cm-1": [352, 397], "kinetic_energy_percent": {"O": 85}}, {"branches": 8, "range_cm-1": [435, 478], "kinetic_energy_percent": {"O": 98}}, {"branches": 12, "range_cm-1": [584, 634], "kinetic_energy_percent": {"O": 74, "S": 20}}, {"branches": 4, "range_cm-1": [669, 703], "kinetic_energy_percent": {"H": 82, "O": 16}}, {"branches": 4, "range_cm-1": [788, 832], "kinetic_energy_percent": {"H": 92}}, {"branches": 4, "range_cm-1": [850, 884], "kinetic_energy_percent": {"H": 95}}, {"branches": 4, "range_cm-1": [972, 979], "kinetic_energy_percent": {"O": 98}}, {"branches": 12, "range_cm-1": [1022, 1235], "kinetic_energy_percent": {"O": 55, "S": 44}}, {"branches": 4, "range_cm-1": [1680, 1696], "kinetic_energy_percent": {"H": 94}}, {"branches": 4, "range_cm-1": [3295, 3335], "kinetic_energy_percent": {"H": 94}}, {"branches": 4, "range_cm-1": [3343, 3399], "kinetic_energy_percent": {"H": 94}}], "zero_point_energy_meV_per_atom": 131.0, "vibrational_free_energy_meV_per_atom": {"50 K": 131, "100 K": 129, "200 K": 119, "298 K": 103, "600 K": 27, "1000 K": -122}, "vibrational_entropy_J_per_K_mol_atoms": {"50 K": 1.9, "100 K": 5.8, "200 K": 12.6, "298 K": 18.0, "600 K": 30.2, "1000 K": 40.9}, "isochoric_heat_capacity_J_per_K_mol_atoms": {"50 K": 3.7, "100 K": 7.6, "200 K": 12.0, "298 K": 15.0, "600 K": 19.7, "1000 K": 22.0}, "isochoric_specific_heat_at_298_K_J_per_g_K": 0.738, "mean_on_site_force_constant_N_per_m": {"Na": 39, "Cd": 147, "H": 251, "S": 1223, "O": 391}, "rms_displacement_along_one_axis_at_298_K_Å": null, "rms_displacement_along_one_axis_at_0_K_Å": null, "rms_displacement_by_axis_at_298_K_Å": null}, "ground_state": {"method": "r²SCAN", "program": "dft", "energy_above_hull_meV_per_atom": 0, "magnetic_order": "none"}, "notes_on_the_results": {"notes": ["No mode is imaginary at the wavevectors that were calculated. Between them the interpolation dips to 13i cm⁻¹ in a few modes, which is probably its own error. Calculated directly at q = (1/6, 0, −1/6), where it gave 13i, the lowest mode is 24 cm⁻¹.", "The optical frequencies at Γ are without the shift of the longitudinal modes, which takes none above the highest.", "The zone's boundary is listed only where a wave doubles the cell. The softest mode there has 40% of its kinetic energy on O, 32% on Cd, 16% on S and 12% on Na.", "The displacements are unsettled and may be far off, and the sums at 50 to 200 K are less sure than the rest, since they rest on the longest waves, which the interpolation makes too soft.", "The dispersion's lines are in the reciprocal axes of the conventional cell, and run from Γ up to the wave that doubles the primitive cell. A point with * is interpolated, which is least sure for the lowest branches, and can make a real mode imaginary. At ζ = 0 the longitudinal modes have their shift for that direction. Here the interpolation may well make the lowest modes too soft. Only the lowest and the highest modes are listed, and … stands for the rest."]}, "run_times": {"this_property": ["r²SCAN single point (38 atoms, 32 k-points): 27 s on 4 vCPUs (AMD EPYC).", "r²SCAN single point, 296 runs: from 7 s (38 atoms, 32 k-points) to 2.1 min (228 atoms, 6 k-points) on 16 vCPUs, summing to 1.7 h.", "r²SCAN DFPT permittivity and Born charges with their ground state (38 atoms, 24 k-points, further k-points of its own for the field's response): 31 s on 16 vCPUs (AMD EPYC).", "phonopy, phonon spectrum and thermal properties from given force constants (38 atoms): 15 s on 4 vCPUs (AMD EPYC).", "phonopy, phonon density of states from given force constants (38 atoms): 6 s on 4 vCPUs (AMD EPYC).", "phonopy, phonon dispersion from given force constants (38 atoms): 2 s on 4 vCPUs (AMD EPYC).", "Together these used 27 vCPU-hours."]}}